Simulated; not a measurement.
{"formula": "Ba3MgPu2O9", "space_group": "P-3m1", "property": "refractive index and optical absorption", "method": {"name": "r²SCAN by independent particles, moved to HSE06's gap, without excitons, local fields, phonons or spin–orbit coupling", "program": "dft", "known_error": "We have no test on magnets, and in our tests on 54 other crystals with direct gaps over 1.2 eV, it missed the refractive index measured below the gap by 3% on average."}, "notes": ["Spin–orbit coupling, which is left out, splits a partly filled f shell, and may change the gap and this spectrum markedly.", "The onsets share the error of HSE06's gap. We have no test on such magnets, and in our tests on four magnetic dioxides of actinides HSE06 missed the measured gap by 0.3 eV on average.", "The remaining notes are on the crystal's structure and ground state.", "A partly filled 5f shell has several states in r²SCAN, and a calculation can end in one that is up to 0.1 eV per atom above the lowest, with another gap and another ranking of the magnetic orders.", "r²SCAN puts the filled 5f levels of plutonium too high and the empty ones too low, so the real gap may be much wider than r²SCAN's, as it was by 1.5 to 2 eV in our tests of three dioxides.", "r²SCAN can choose the wrong magnetic order, or give one to a crystal that really has none."], "caution": "Some of these results are doubtful; see the notes after them.", "structure": {"cell": {"a": 5.995, "c": 7.387}, "sites": [["Ba", "1a", 0, 0, 0], ["Ba", "2d", "1/3", "2/3", 0.3445], ["Mg", "1b", 0, 0, 0.5], ["Pu", "2d", "1/3", "2/3", 0.8224], ["O", "3e", 0.5, 0, 0], ["O", "6i", 0.1671, 0.8329, 0.6657]], "relaxed_in": "r²SCAN", "starting_structure": "a calculated one from the Alexandria database"}, "values": {"refractive_index_at_long_wavelengths": 2.08, "electronic_permittivity": 4.33, "refractive_index_at_589_nm": 2.15, "refractive_index_at_589_nm_by_polarisation": {"across c": 2.13, "along c": 2.18}, "birefringence_at_long_wavelengths": 0.037, "birefringence_at_589_nm": 0.045, "abbe_number": 20, "onset_of_direct_absorption_at_1_per_μm_eV": 2.93, "onset_above_band_gap_eV": 0.02, "onset_of_direct_absorption_at_10_per_μm_eV": 3.82, "direct_absorption_at_589_nm_per_μm": 0, "efficiency_of_an_ideal_solar_cell_0.5_μm_thick_by_direct_absorption_percent": 4.2}, "ground_state": {"method": "r²SCAN", "program": "dft", "energy_above_hull_meV_per_atom": 5, "magnetic_order": "antiferromagnetic"}, "notes_on_the_results": {"notes": ["Every transition is moved up by 1.85 eV, which makes the least direct gap 2.93 eV, as in HSE06. That is also its band gap, to within 0.02 eV.", "The transition across r²SCAN's least direct gap is forbidden or nearly so: its Kane energy 2|p|²/m is under 0.01 eV. No transition at that point up to 3.0 eV higher has a mean Kane energy of 1 eV.", "The polarisations' onsets lie close together: their spread, from where one reaches 1 per μm to where all do, is 0.01 eV.", "Up to 10 eV, the mean ε₂, smoothed by 0.1 eV, has peaks of 1.1 at 4.4 eV, 3.7 at 5.3 eV, 4.1 at 6.7 eV and 4.6 at 8.1 eV.", "Sunlight (AM1.5G) offers 2.4 mA/cm² above the band gap of 2.91 eV, of which a film 500 nm thick on a mirror, with no reflection at its front, absorbs 1.7. With only the radiative loss of a perfect absorber with that gap, a film's efficiency would be 4.2%. That is as uncertain as the absorption near the edge.", "The shift exceeds the gap that it corrects, so the strength of the absorption near the edge is uncertain. Where that absorption is strong, the index is uncertain too, even at long wavelengths. In a magnet one shift for all transitions is crude, and those within an ion's own shell, which colour many such crystals, are missing. With Pu, spin–orbit coupling could lower the edge by anything from almost nothing to about 1.2 eV, and no value from this spectrum is corrected for that. If p, d or f levels of Pu form a band edge, spin–orbit coupling mixes them, which can brighten a weak or forbidden transition, though not one that parity forbids. r²SCAN misplaces the f levels of Pu, so the transitions from or to them are unreliable.", "The remaining notes are on the crystal's structure and ground state.", "The ground state's moments on plutonium are the spins alone, without the orbital moments that spin–orbit coupling brings. The real moments on plutonium, and their order, may be quite different, or they may vanish."]}, "run_times": {"this_property": ["HSE06 single point with band energies, 2 runs (30 atoms, 36 k-points, bands at 4 k-points, spin-polarised): 8.7 to 44 min each on 32 vCPUs.", "PBEsol+U single point, 2 runs (30 atoms, 9 k-points, spin-polarised): 13 to 29 s each on 4 vCPUs (AMD EPYC).", "PBEsol+U search for the lowest filling of the orbitals (30 atoms, 9 k-points, spin-polarised, light settings): 7.0 min on 4 vCPUs (AMD EPYC).", "r²SCAN single point with independent-particle optics, 2 runs (30 atoms, 144 k-points, spin-polarised): 55 s (1 k-point for the optics, 118 empty bands) and 19 min (174 empty bands, k·p interpolation between the k-points) on 16 vCPUs.", "Together these used 34 vCPU-hours."]}}